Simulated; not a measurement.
{"formula": "C8H6Cd2I4N4", "space_group": "P2_1/c", "property": "Bader charges", "method": {"name": "r²SCAN+rVV10, with Bader's analysis of the density", "program": "our DFT code", "known_error": "In our tests on over 100 crystals, our DFT code's and VASP's mean charges of an element differed by 0.01 e in the median, and by about 0.3 e at most, in perchlorates, where our DFT code's match a calculation with all the electrons."}, "notes": ["Sites are numbered by element in the order of the structure's list, and are given only where an element's atoms differ by 0.05 e or more.", "A Bader charge is not an oxidation state: in a salt it's usually smaller, and in an alloy it also counts how the atoms share the space.", "Our own script averages the atoms' charges, and gives any maximum of the density on a bond between two like atoms of a non-metal or metalloid to those atoms.", "The values leave out spin–orbit coupling.", "The remaining notes are on the crystal's structure and ground state.", "The gap in r²SCAN+rVV10 is typically 20 to 30% too narrow, by our tests.", "With spin–orbit coupling a gap in r²SCAN+rVV10 is usually too narrow, so it needn't be nearer the real one than the gap without."], "caution": "The crystal's structure or ground state is in some doubt; see the notes after the results.", "values": {"mean_charges_e": {"Cd": 1.01, "C": 0.29, "N": -0.75, "H": 0.11, "I": -0.51}, "charges_of_unlike_sites_e": {"C1": 0.57, "C2": 0.57, "C3": 0.03, "C4": 0.01}, "mean_basin_volumes_Å3": {"Cd": 17.8, "C": 9.8, "N": 12.6, "H": 5.7, "I": 47.2}}, "structure": {"cell": {"a": 7.889, "b": 14.292, "c": 7.687, "beta": 115.89}, "sites": [["Cd", "4e", 0.0275, 0.263, 0.4162], ["C", "4e", 0.3228, 0.5926, 0.8556], ["C", "4e", 0.3673, 0.6466, 0.2019], ["C", "4e", 0.4513, 0.5409, 0.014], ["C", "4e", 0.4786, 0.5727, 0.1943], ["N", "4e", 0.22, 0.662, 0.8726], ["N", "4e", 0.237, 0.687, 0.0459], ["H", "4e", 0.2978, 0.5779, 0.7082], ["H", "4e", 0.3796, 0.6726, 0.3392], ["H", "4e", 0.4206, 0.0421, 0.1716], ["I", "4e", 0.0012, 0.0965, 0.1764], ["I", "4e", 0.2872, 0.158, 0.7736]], "relaxed_in": "r²SCAN+rVV10", "starting_structure": "a measured one from the Crystallography Open Database"}, "ground_state": {"method": "r²SCAN+rVV10", "program": "our DFT code", "energy_above_hull_meV_per_atom": 257, "magnetic_order": "none"}, "notes_on_the_results": {"notes": ["The remaining notes are on the crystal's structure and ground state.", "The ground state's band edges weren't searched for again with spin–orbit coupling, so its gap with that may be too wide."]}, "run_times": {"this_property": ["Our DFT code, r²SCAN+rVV10 single point with Bader charges (48 atoms, 60 k-points): 46 s on 16 vCPUs (AMD EPYC)."]}}